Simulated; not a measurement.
{"formula": "ScTaNbO6", "space_group": "P4_2nm", "property": "altermagnetism and spin splitting", "method": {"name": "r²SCAN", "program": "dft", "known_error": "Its classing of a given order agreed with a second analysis for all 137 antiferromagnets in our tests, so it is as sure as the calculated order and structure."}, "notes": ["These values belong to the calculated collinear order, which may well not be the real one, and another order would have others.", "In the calculated order, spins are opposed in half of the Nb–Nb pairs at 4.76 Å and in half at 5.80 Å. The real crystal's pattern can be another.", "The values leave out spin–orbit coupling.", "The remaining notes are on the crystal's structure and ground state.", "r²SCAN can choose the wrong magnetic order, or give one to a crystal that really has none."], "caution": "The crystal's structure or ground state is in some doubt; see the notes after the results.", "structure": {"cell": {"a": 4.76, "c": 9.443}, "sites": [["Sc", "2a", 0, 0, 0], ["Ta", "2a", 0, 0, 0.3395], ["Nb", "2a", 0, 0, 0.6691], ["O", "4c", 0.1932, 0.1932, 0.4943], ["O", "4c", 0.2013, 0.2013, 0.1772], ["O", "4c", 0.2061, 0.2061, 0.8321]], "relaxed_in": "r²SCAN", "starting_structure": "a calculated one from the Alexandria database"}, "values": {"is_altermagnet": false, "largest_spin_moment_within_a_sphere_μB": 0.43, "best_other_order_less_best_altermagnet_meV_per_magnetic_atom": -6.5}, "ground_state": {"method": "r²SCAN", "program": "dft", "energy_above_hull_meV_per_atom": 59, "magnetic_order": "antiferromagnetic"}, "notes_on_the_results": {"notes": ["It isn't an altermagnet, since a translation takes one spin's atoms to the other's, which makes the two spins' bands the same at every k-point. Of the orders that were searched, the best altermagnet lies 6.5 meV per Nb higher. That compares the best order of each sort on the structure and k-points of the search's rougher runs, and so leaves out what each gains by relaxing.", "The remaining notes are on the crystal's structure and ground state.", "Without a U, the gap in r²SCAN of a compound with moments on an open d shell can be several times too narrow."]}}